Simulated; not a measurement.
{"formula": "LiScSi2O6", "space_group": "C2/c", "property": "spin–orbit splittings at the band edges", "method": {"name": "r²SCAN with spin–orbit coupling", "program": "dft", "known_error": "In our tests on 11 semiconductors with no atom heavier than tellurium, r²SCAN's split-off energies were typically 5% under the measured ones (in Carrier and Wei, arXiv:cond-mat/0403409), while its gaps are usually too narrow, and its spin splittings have had only one test against measurement (Sakano et al., arXiv:1205.3005)."}, "notes": ["The bands, and so the gap, were made self-consistent with spin–orbit coupling, with no atom moved.", "The crystal has an inversion, which with time reversal keeps every level twofold, so no band's spins are split.", "Coordinates of k are in the reciprocal axes of the conventional cell.", "The remaining notes are on the crystal's structure and ground state.", "The gap in r²SCAN is typically 20 to 30% too narrow, by our tests."], "structure": {"cell": {"a": 9.783, "b": 8.986, "c": 5.359, "beta": 110.36}, "sites": [["Li", "4e", 0, 0.2545, 0.25], ["Sc", "4e", 0, 0.6065, 0.25], ["Si", "8f", 0.2002, 0.0866, 0.7225], ["O", "8f", 0.1212, 0.4159, 0.1583], ["O", "8f", 0.1279, 0.2483, 0.6499], ["O", "8f", 0.1455, 0.0102, 0.948]], "relaxed_in": "r²SCAN", "starting_structure": "a measured one from the Crystallography Open Database"}, "values": {"r²SCAN_gap_without_the_coupling_eV": 5.64, "r²SCAN_gap_with_the_coupling_eV": 5.64, "valence_top_at": "zone-boundary point k = (1, 0, 0)", "conduction_bottom_at": "zone-boundary point k = (0, 0, 0.5)", "valence_spin_splitting_meV": 0, "valence_spin_splitting_coefficient_α_eV_Å": 0, "conduction_spin_splitting_meV": 0, "conduction_spin_splitting_coefficient_α_eV_Å": 0}, "ground_state": {"method": "r²SCAN", "program": "dft", "energy_above_hull_meV_per_atom": 0, "magnetic_order": "none"}, "notes_on_the_results": {"notes": ["Without the coupling, neither edge is a threefold level that lies clear of the other bands, so no split-off energy is given."]}, "run_times": {"this_property": ["r²SCAN+SOC single point with band energies (20 atoms, 45 k-points, with a search for the band edges over many further k-points): 11 s on 16 vCPUs (AMD EPYC)."]}}